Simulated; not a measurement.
{"formula": "In2WO6", "space_group": "P4_2/mnm", "property": "dielectric response", "method": {"name": "r²SCAN perturbation theory, at 0 K", "program": "dft", "known_error": "In our tests against measurements, in r²SCAN, electronic permittivities over 5, in transition metals' compounds, were typically 16% too high (12 crystals), and static ones from 20 to 40 were 16% off (20, mostly measured at room temperature)."}, "notes": ["The indices and the reflectance, at normal incidence, hold well below the gap and above the vibrations, and the polarisability is by Clausius and Mossotti's relation. A single permittivity is a mean over directions, and the single index and the reflectance follow from the mean electronic permittivity. The principal indices are listed lowest first, and the birefringence is their spread.", "Tensors have x along a and y in the plane of a and b, and a Born tensor is that of the atom at its site's listed position, with a row for each direction of the field. An element's sites are numbered in the structure's order.", "The listed frequencies are harmonic, at Γ and transverse, with each degenerate set given once. Stability away from Γ wasn't calculated.", "The values leave out spin–orbit coupling.", "The remaining notes are on the crystal's structure and ground state.", "The gap in r²SCAN is typically 20 to 30% too narrow, by our tests."], "caution": "Some of these results are doubtful; see the notes after them.", "values": {"static_permittivity": 27.2, "electronic_permittivity": 5.02, "ionic_permittivity": 22.2, "refractive_index": 2.24, "principal_refractive_indices": [2.202, 2.202, 2.319], "birefringence": 0.117, "reflectance_below_the_gap": 0.147, "electronic_polarisability_Å3_per_formula_unit": 15.2, "static_permittivity_tensor": [[27.6, 0, 0], [0, 27.6, 0], [0, 0, 26.5]], "electronic_permittivity_tensor": [[4.85, 0, 0], [0, 4.85, 0], [0, 0, 5.38]], "born_charges_e": [{"site": "In", "mean": 3.85, "tensor": [[3.7, 0.35, 0], [0.35, 3.7, 0], [0, 0, 4.15]]}, {"site": "W", "mean": 8.35, "tensor": [[8.01, 0.67, 0], [0.67, 8.01, 0], [0, 0, 9.03]]}, {"site": "O1", "mean": -2.67, "tensor": [[-3.17, -1.86, 0], [-1.86, -3.17, 0], [0, 0, -1.67]]}, {"site": "O2", "mean": -2.68, "tensor": [[-2.27, -0.94, -0.98], [-0.94, -2.27, -0.98], [-0.83, -0.83, -3.5]]}], "infrared_active_frequencies_cm-1": [65, 158, 222, 240, 243, 281, 294, 398, 472, 531, 544, 634], "permittivity_that_each_adds": [0.1, 6.72, 0.04, 0.14, 5.86, 0.04, 6.72, 0.02, 0.0, 1.98, 0.37, 0.18], "other_optical_frequencies_cm-1": [94, 115, 119, 162, 169, 193, 224, 235, 236, 269, 300, 366, 393, 409, 432, 471, 492, 527, 582, 612, 613, 623, 729, 838, 844], "highest_polar_longitudinal_frequency_cm-1": 762}, "structure": {"cell": {"a": 4.817, "c": 9.561}, "sites": [["In", "4e", 0, 0, 0.3355], ["W", "2a", 0, 0, 0], ["O", "4f", 0.2829, 0.2829, 0], ["O", "8j", 0.3117, 0.3117, 0.3504]], "relaxed_in": "r²SCAN", "starting_structure": "a calculated one from the Alexandria database"}, "ground_state": {"method": "r²SCAN", "program": "dft", "energy_above_hull_meV_per_atom": 23, "magnetic_order": "none"}, "notes_on_the_results": {"notes": ["The k-mesh may be coarse for the vibrations. It wasn't refined further, since a small error in their forces would change the static permittivity by under 4%.", "Of the 22.2 that the ions add to the mean permittivity, 6.72 comes from the vibration at 158 cm⁻¹ (kinetic energy 54% O and 36% In), 6.72 from that at 294 cm⁻¹ (81% O and 15% W) and 5.86 from that at 243 cm⁻¹ (53% O, 36% W and 11% In). The lowest vibration that adds 0.1 or more is at 65 cm⁻¹ (56% W and 39% In), and adds 0.10. The polar vibrations' mean frequency, weighted by what each adds and taken over inverse squares, is 214 cm⁻¹.", "The lowest optical vibration's kinetic energy is 56% W and 39% In, and the highest one's 99% O.", "The structure's symmetry forbids piezoelectricity.", "The remaining notes are on the crystal's structure and ground state.", "The crystal lies 23 meV per atom above another structure of this formula, one built by analogy with a form of Fe₂WO₆, in space group Pbcn."]}, "run_times": {"this_property": ["r²SCAN DFPT Γ-point phonons, permittivity and Born charges with their ground state (18 atoms, 64 k-points, further k-points of its own for the field's response): 72 s on 16 vCPUs (AMD EPYC)."]}}